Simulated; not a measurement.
{"title": "The residual resistivity of Rh (fcc) with V on sites of Rh, 2.9 for each 100 of all its sites", "composition, at.%": {"Rh": 97.1, "V": 2.9}, "the perfect crystal": "Rh (fcc), Fm-3m (225)", "series": ["The residual resistivity of Rh (fcc) with V on sites of Rh", "The residual resistivity of Rh (fcc) with defects, about 3 for each 100 of all the crystal's sites", "The residual resistivity of metals with V on sites of the host, about 3 for each 100 of all the crystal's sites"], "method": "The Kubo–Greenwood formula, summed by our own script on the levels and velocities of plane-wave PAW DFT in VASP 6.6.1, in r²SCAN, PBEsol and LDA, all on structures that PBEsol relaxed at 400 eV on 2×2×2 k-points. Each method has one self-consistent run on each cell, on 8 other inequivalent k-points, at 400 eV, with a Gaussian smearing of 0.1 eV and the PBE PAW datasets V_pv and Rh. These cells have no spin, since PBEsol, begun with parallel moments, had kept none over 0.15 μB by the end of its relaxation, though its iterations can lose weak ones. A periodic cell conducts perfectly by itself, so each one's conductivity, as a mean over directions, was summed with an added scattering rate η of 0.1 to 0.5 eV (a Lorentzian's half width), and fitted to 1/(ρ + aη) + cη. The result is the cells' mean ρ, and the extrapolation is our own. The atoms are at rest, so it leaves out phonons, as well as grain boundaries, surfaces, spin–orbit coupling and localisation beyond the cell.", "structures found by": "Three supercells of different shapes each had 208 Rh sites. In each, 6 random Rh atoms were replaced by V. Each cell was shaken and relaxed on the learned potential PET-MAD, and PBEsol then relaxed its atoms and its cell. The disorder is frozen in, and wasn't annealed. We didn't calculate whether the crystal would hold so much, or would hold it in this form, so a real film may instead have other defects, clusters or a second phase.", "our tests": "We compared about 680 of our results with about 3 defects for each 100 sites, in PBEsol, with the dilute limit by another method and program, which they needn't match exactly. In hosts with ample carriers, about 530 defects with no spin gave a median of 0.99 times that limit, with four fifths between 0.78 and 1.22 times, and all between 0.3 and 2.5. Another 70 weak scatterers, whose limit is under 5 µΩ·cm, gave 0.8 to 2.3 times, and 34 that were run with spin 0.2 to 1.9. In semimetals and other hosts with few carriers, 46 gave 0.1 to 3.3 times. That leaves out the cases that we call unresolved and ten whose guests lay in another place, and no larger amount was compared. The functionals share these errors, so their spread is no bound on them.", "lab check": "This method narrowly passed its lab check on crystals. r²SCAN (or PBEsol, for three with moments) was off by a factor of 1.32 on average, where our limit for passing is 1.35, against the measured residual resistivities of 21 crystals with 2 to 26% of vacancies or solutes. It gave 0.6 to 1.3 times the measured value, but 3.5 times for one nitride whose perfect crystal is unstable. It put in the right order all ten pairs that differ only in amount, and whose measured values differ by over 20%. None had interstitials or exchanged atoms, and none was of NiAl, TiN, Ru, Mo, Rh or Ir.", "results": {"r²SCAN": {"the residual resistivity, in µΩ·cm": 7.1, "the same from each cell alone, µΩ·cm": [6.7, 7.1, 7.5], "the same from η of 0.2 to 0.6 eV, µΩ·cm": 7.7, "the same for the perfect crystal, which should give zero, µΩ·cm": 0.3, "states at the Fermi level, per eV and atom": 1.1, "the perfect crystal's states there": 1.1}, "PBEsol": {"the residual resistivity, in µΩ·cm": 7.0, "the same from each cell alone, µΩ·cm": [6.7, 6.8, 7.4], "the same from η of 0.2 to 0.6 eV, µΩ·cm": 7.6, "the same for the perfect crystal, which should give zero, µΩ·cm": 0.3, "states at the Fermi level, per eV and atom": 1.2, "the perfect crystal's states there": 1.2}, "LDA": {"the residual resistivity, in µΩ·cm": 6.9, "the same from each cell alone, µΩ·cm": [6.6, 6.8, 7.3], "the same from η of 0.2 to 0.6 eV, µΩ·cm": 7.6, "the same for the perfect crystal, which should give zero, µΩ·cm": 0.3, "states at the Fermi level, per eV and atom": 1.2, "the perfect crystal's states there": 1.2}}, "the methods' range, as % of their mean": 3, "the resistivity over the number of defects for each 100 of all the sites, µΩ·cm": {"r²SCAN": 2.5, "PBEsol": 2.4, "LDA": 2.4}, "each element's rough share of the states at the Fermi level within the atoms' spheres, in r²SCAN, %": {"Rh": 98, "V": 2}, "the relaxed cells, in PBEsol": {"density, g/cm³": 12.5, "the perfect crystal's density, g/cm³": 12.7, "swelling over the perfect crystal with as many sites, % by volume (unsure by 0.5 points or more)": -0.1, "the largest principal strain of any cell against the perfect crystal, at equal volumes, % (unsure by up to 2 points)": 0.1, "rms move of the atoms from their sites, Å": 0.02, "shortest and typical distance from an atom of the first element to the nearest of the second, Å": {"V–V": [2.81, 4.17], "V–Rh": [2.56, 2.61], "Rh–Rh": [2.59, 2.65]}}, "the first cell": {"vectors, Å": [[3.773, -9.43, 9.434], [3.771, -7.548, -11.324], [13.2, 5.658, 0.002]], "atoms, Å": [["V", 15.08, -0.01, -3.79], ["V", 11.32, -7.53, 7.54], ["V", 3.77, -1.95, -1.93], ["V", 11.33, 1.89, 1.91], ["V", 3.78, 0.11, 0.0], ["V", 3.77, -1.94, 1.93], ["Rh", 16.96, -3.79, -9.43], ["Rh", 16.96, -5.66, -7.58], ["Rh", 16.97, -7.54, -5.67], ["Rh", 15.09, -11.33, -3.77], ["Rh", 16.97, -9.44, -3.77], ["Rh", 18.86, -7.55, -3.77], ["Rh", 15.1, -13.21, -1.91], ["Rh", 16.97, -11.33, -1.89], ["Rh", 18.86, -9.44, -1.88], ["Rh", 11.32, -5.66, -9.44], ["Rh", 13.21, -3.79, -9.44], ["Rh", 15.09, -1.9, -9.44], ["Rh", 9.41, -9.43, -7.57], ["Rh", 11.32, -7.55, -7.55], ["Rh", 13.22, -5.66, -7.57], ["Rh", 15.09, -3.81, -7.58], ["Rh", 9.42, -11.32, -5.67], ["Rh", 11.33, -9.43, -5.66], ["Rh", 13.2, -7.54, -5.67], ["Rh", 15.09, -5.66, -5.66], ["Rh", 16.96, -3.77, -5.65], ["Rh", 9.43, -13.21, -3.78], ["Rh", 11.3, -11.31, -3.78], ["Rh", 13.2, -9.44, -3.78], ["Rh", 15.08, -7.55, -3.78], ["Rh", 16.97, -5.66, -3.78], ["Rh", 9.44, -15.11, -1.89], ["Rh", 11.32, -13.21, -1.89], ["Rh", 13.2, -11.33, -1.89], ["Rh", 15.08, -9.44, -1.89], ["Rh", 16.97, -7.55, -1.89], ["Rh", 15.08, -11.3, 0.01], ["Rh", 16.97, -9.44, 0.01], ["Rh", 18.86, -7.55, 0.01], ["Rh", 5.73, -7.57, -9.47], ["Rh", 7.54, -5.68, -9.45], ["Rh", 9.43, -3.78, -9.44], ["Rh", 5.66, -9.43, -7.57], ["Rh", 7.54, -7.57, -7.57], ["Rh", 9.43, -5.67, -7.55], ["Rh", 11.32, -3.77, -7.55], ["Rh", 13.2, -1.89, -7.54], ["Rh", 15.08, -0.01, -7.54], ["Rh", 5.67, -11.32, -5.66], ["Rh", 7.54, -9.43, -5.67], ["Rh", 9.43, -7.55, -5.67], ["Rh", 11.3, -5.66, -5.65], ["Rh", 13.21, -3.77, -5.67], ["Rh", 15.09, -1.85, -5.63], ["Rh", 7.54, -11.32, -3.78], ["Rh", 9.43, -9.43, -3.78], ["Rh", 11.32, -7.55, -3.77], ["Rh", 13.2, -5.66, -3.78], ["Rh", 15.09, -3.77, -3.78], ["Rh", 7.53, -13.19, -1.89], ["Rh", 9.42, -11.32, -1.89], ["Rh", 11.31, -9.43, -1.88], ["Rh", 13.2, -7.54, -1.89], ["Rh", 15.09, -5.66, -1.89], ["Rh", 16.97, -3.77, -1.89], ["Rh", 7.54, -15.09, 0.0], ["Rh", 9.43, -13.21, 0.0], ["Rh", 11.31, -11.32, 0.0], ["Rh", 13.2, -9.43, 0.0], ["Rh", 15.08, -7.55, 0.0], ["Rh", 16.97, -5.66, 0.0], ["Rh", 13.2, -11.32, 1.89], ["Rh", 15.07, -9.43, 1.88], ["Rh", 16.97, -7.55, 1.89], ["Rh", 3.77, -7.55, -7.54], ["Rh", 5.68, -5.67, -7.57], ["Rh", 7.54, -3.76, -7.53], ["Rh", 5.65, -7.55, -5.67], ["Rh", 7.54, -5.65, -5.65], ["Rh", 9.43, -3.78, -5.66], ["Rh", 11.32, -1.88, -5.66], ["Rh", 13.22, 0.0, -5.63], ["Rh", 5.67, -9.45, -3.78], ["Rh", 7.54, -7.55, -3.78], ["Rh", 9.43, -5.66, -3.77], ["Rh", 11.3, -3.78, -3.78], ["Rh", 13.22, -1.87, -3.78], ["Rh", 5.65, -11.32, -1.89], ["Rh", 7.54, -9.43, -1.89], ["Rh", 9.43, -7.55, -1.89], ["Rh", 11.32, -5.66, -1.89], ["Rh", 13.21, -3.77, -1.89], ["Rh", 15.08, -1.86, -1.91], ["Rh", 7.54, -11.32, 0.0], ["Rh", 9.43, -9.44, 0.0], ["Rh", 11.32, -7.54, 0.0], ["Rh", 13.21, -5.66, 0.0], ["Rh", 15.09, -3.78, 0.01], ["Rh", 7.54, -13.21, 1.89], ["Rh", 9.42, -11.32, 1.89], ["Rh", 11.31, -9.43, 1.89], ["Rh", 13.2, -7.54, 1.89], ["Rh", 15.09, -5.66, 1.89], ["Rh", 16.97, -3.77, 1.89], ["Rh", 13.2, -9.43, 3.78], ["Rh", 15.1, -7.55, 3.77], ["Rh", 16.96, -5.67, 3.77], ["Rh", 3.76, -5.67, -5.66], ["Rh", 5.65, -3.77, -5.66], ["Rh", 7.55, -1.9, -5.68], ["Rh", 3.76, -7.52, -3.77], ["Rh", 5.65, -5.65, -3.77], ["Rh", 7.53, -3.77, -3.77], ["Rh", 9.42, -1.88, -3.77], ["Rh", 11.31, 0.0, -3.77], ["Rh", 13.22, 1.87, -3.76], ["Rh", 5.66, -7.54, -1.89], ["Rh", 7.55, -5.67, -1.89], ["Rh", 9.42, -3.77, -1.88], ["Rh", 11.33, -1.91, -1.9], ["Rh", 13.2, -0.01, -1.9], ["Rh", 5.66, -9.43, 0.0], ["Rh", 7.55, -7.55, 0.0], ["Rh", 9.43, -5.65, 0.0], ["Rh", 11.32, -3.77, 0.0], ["Rh", 13.2, -1.88, 0.0], ["Rh", 15.08, 0.01, 0.0], ["Rh", 5.66, -11.3, 1.88], ["Rh", 7.55, -9.43, 1.89], ["Rh", 9.43, -7.54, 1.89], ["Rh", 11.32, -5.66, 1.89], ["Rh", 13.2, -3.77, 1.89], ["Rh", 15.1, -1.9, 1.88], ["Rh", 7.54, -11.32, 3.78], ["Rh", 9.43, -9.43, 3.79], ["Rh", 11.31, -7.54, 3.78], ["Rh", 13.2, -5.66, 3.78], ["Rh", 15.08, -3.78, 3.78], ["Rh", 13.18, -7.55, 5.69], ["Rh", 15.08, -5.65, 5.67], ["Rh", 16.97, -3.77, 5.65], ["Rh", 15.09, 1.86, -5.63], ["Rh", 3.76, -3.77, -3.76], ["Rh", 5.65, -1.88, -3.75], ["Rh", 7.54, 0.02, -3.76], ["Rh", 3.75, -5.67, -1.92], ["Rh", 5.63, -3.75, -1.88], ["Rh", 7.54, -1.88, -1.89], ["Rh", 9.4, 0.02, -1.88], ["Rh", 11.32, 1.88, -1.88], ["Rh", 13.2, 3.77, -1.89], ["Rh", 3.77, -7.53, -0.01], ["Rh", 5.67, -5.65, 0.01], ["Rh", 7.54, -3.77, 0.0], ["Rh", 9.41, -1.88, 0.0], ["Rh", 11.3, 0.02, 0.03], ["Rh", 13.18, 1.88, 0.02], ["Rh", 5.66, -7.54, 1.89], ["Rh", 7.55, -5.67, 1.88], ["Rh", 9.43, -3.77, 1.89], ["Rh", 11.31, -1.88, 1.88], ["Rh", 13.17, 0.01, 1.88], ["Rh", 5.66, -9.44, 3.78], ["Rh", 7.53, -7.54, 3.76], ["Rh", 9.43, -5.66, 3.78], ["Rh", 11.32, -3.76, 3.77], ["Rh", 13.2, -1.88, 3.77], ["Rh", 15.08, 0.0, 3.77], ["Rh", 5.67, -11.32, 5.69], ["Rh", 7.55, -9.45, 5.68], ["Rh", 9.44, -7.55, 5.69], ["Rh", 11.31, -5.69, 5.69], ["Rh", 13.2, -3.78, 5.67], ["Rh", 15.08, -1.88, 5.66], ["Rh", 13.18, -5.68, 7.55], ["Rh", 15.11, -3.75, 7.54], ["Rh", 1.91, -3.77, -1.89], ["Rh", 5.62, -0.02, -1.87], ["Rh", 3.76, -3.74, -0.01], ["Rh", 5.55, -1.86, -0.01], ["Rh", 7.52, 0.01, -0.01], ["Rh", 9.42, 1.89, 0.0], ["Rh", 11.32, 3.75, 0.02], ["Rh", 3.77, -5.67, 1.89], ["Rh", 5.63, -3.75, 1.88], ["Rh", 7.53, -1.9, 1.9], ["Rh", 9.44, 0.02, 1.88], ["Rh", 3.78, -7.54, 3.77], ["Rh", 5.66, -5.65, 3.77], ["Rh", 7.54, -3.77, 3.77], ["Rh", 9.43, -1.88, 3.77], ["Rh", 11.31, 0.02, 3.75], ["Rh", 5.67, -7.55, 5.67], ["Rh", 7.54, -5.65, 5.65], ["Rh", 9.43, -3.78, 5.66], ["Rh", 11.32, -1.9, 5.67], ["Rh", 5.72, -9.46, 7.58], ["Rh", 7.55, -7.57, 7.57], ["Rh", 9.45, -5.68, 7.55], ["Rh", 1.98, -1.85, 0.01], ["Rh", 5.66, 1.88, -0.01], ["Rh", 1.9, -3.74, 1.87], ["Rh", 5.6, -0.03, 1.86], ["Rh", 3.76, -3.75, 3.75], ["Rh", 3.78, -5.68, 5.67], ["Rh", 3.77, -7.54, 7.55], ["Rh", 0.02, -0.02, 0.0]]}, "run_times": ["relaxations with the learned potential PET-MAD, and not DFT, 4 runs (208 atoms): 17 to 39 s each on 4 vCPUs (AMD EPYC, Intel Xeon).", "PBEsol test for moments, in VASP, 3 runs (208 atoms): 3,188 to 5,493 s each on 32 vCPUs (AMD EPYC, Intel Xeon).", "PBEsol relaxation, in VASP, 4 runs (208 atoms): 1,520 to 3,800 s each on 32 vCPUs (AMD EPYC, Intel Xeon).", "r²SCAN single point with optical matrix elements, in VASP, 6 runs (208 atoms): 2,583 to 9,858 s each on 32 vCPUs (AMD EPYC).", "PBEsol single point with optical matrix elements, in VASP, 6 runs (208 atoms): 1,540 to 6,383 s each on 32 vCPUs (AMD EPYC, Intel Xeon).", "LDA single point with optical matrix elements, in VASP, 6 runs (208 atoms): 1,987 to 10,964 s each on 32 vCPUs (AMD EPYC)."]}